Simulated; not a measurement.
{"formula": "LaIrGa", "space_group": "P-62m", "property": "Bader charges", "method": {"name": "r²SCAN, with Bader's analysis of the density", "program": "our DFT code", "known_error": "In our tests on over 100 crystals, our DFT code's and VASP's mean charges of an element differed by 0.01 e in the median, and by about 0.3 e at most, in perchlorates, where our DFT code's match a calculation with all the electrons."}, "notes": ["A Bader charge is not an oxidation state: in a salt it's usually smaller, and in an alloy it also counts how the atoms share the space.", "Our own script averages the atoms' charges, and gives any maximum of the density on a bond between two like atoms of a non-metal or metalloid to those atoms.", "Electrons between the atoms, as in an electride, count as an atom's unless the density has a maximum there.", "The values leave out spin–orbit coupling."], "caution": "The crystal's structure or ground state is in some doubt; see the notes after the results.", "values": {"mean_charges_e": {"La": 1.43, "Ir": -1.56, "Ga": 0.12}, "mean_basin_volumes_Å3": {"La": 20.4, "Ir": 25.6, "Ga": 16.6}}, "structure": {"cell": {"a": 7.201, "c": 4.186}, "sites": [["La", "3f", 0.4173, 0, 0], ["Ir", "1a", 0, 0, 0], ["Ir", "2d", "1/3", "2/3", 0.5], ["Ga", "3g", 0.77, 0, 0.5]], "relaxed_in": "r²SCAN", "starting_structure": "a calculated one from the Alexandria database"}, "ground_state": {"method": "r²SCAN", "program": "our DFT code", "energy_above_hull_meV_per_atom": 31, "magnetic_order": "none"}, "notes_on_the_results": {"notes": ["The remaining notes are on the crystal's structure and ground state.", "The crystal lies 31 meV per atom above another structure of this formula, one built by analogy with a form of CeIrGa, in space group Pnma."]}, "run_times": {"this_property": ["Our DFT code, r²SCAN single point with Bader charges (9 atoms, 588 k-points): 41 s on 4 vCPUs (AMD EPYC)."]}}